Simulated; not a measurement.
{"material": "amorphous Zr₀.₈La₀.₂O₁.₃₈N₀.₃₅ on GaN", "family": "amorphous insulators on GaN and silicon carbide", "design": {"channel": "GaN", "host": "Zr", "guest": "La", "share": 0.2, "nitrogen": 0.2}, "what": "one periodic stack of amorphous Zr₀.₈La₀.₂O₁.₃₈N₀.₃₅ and GaN(0001), with two interfaces", "formula": "Ga120La8Zr32H18N136O61", "method": "Quenched from the melt with the learned potential PET-MAD, and partly relaxed in r²SCAN with the channel's inner planes held. The barriers use this stack's line-up, HSE06 edges for the channel, and dielectric-dependent PBE0 edges for the vibrating glass. The channel is two mirrored halves, whose backs are capped with hydrogen and face each other across a gap.", "check_against_measurements": {"summary": "Barriers for holes were compared with 18 photoemission values from three groups, mostly of simple oxides on GaN. A change of insulator within one group's values was 0.63 eV off, against 1.03 eV for predicting no change, but among the metal oxides alone it was hardly better than predicting no change. Barriers for electrons failed the same check (1.6 eV off, no better than no change), and oxynitrides, the interface's own dipole and the other properties are unchecked.", "properties": {"barrier for holes": {"bar": "missed, with an error in a change of 0.63 eV, where 0.5 was allowed and predicting no change gives 1.03", "least_change_taken_as_resolved": "0.65 eV"}}, "failed": {"barrier for electrons": "an error in a change of 1.63 eV, against a bar of 0.50 and 1.60 for predicting no change"}}, "known_limit": "Against 12 measured cases on GaN and SiC, ten of this method's conduction edges were within about 0.8 eV, as often high as low. MgO's was about 3 eV too low, and that of an oxide of Al and Ti 1.5 eV too high. So a change in the barrier for electrons between insulators was no better than predicting none.", "caveats": ["By our own rule, a cell is partly crystallised if its cations' strongest Bragg peak is over half a perfect crystal's. Glassy ones have 0.15 to 0.4 of it, and some lie between.", "The hybrid's gaps of these glasses can miss those of real films by about 2 eV either way. Silica's is 9.9 eV against a measured 8.9 (Afanas'ev and Stesmans, 2000), and MgO's barriers on GaN are 2.3 eV for holes and 0.1 for electrons, against a measured 1.2 and 2.8 (Supardan and colleagues, 2019)."], "against_photoemission": "This very pair wasn't compared. In the check's ZrO₂ on GaN, the insulator's conduction edge over the channel's valence edge is 0.32 eV below one group's measured value, and the barrier for holes is 0.75 eV above one group's measured value. Nitrogen moves the valence edge, and this design may miss by another amount.", "quench_ps": 13.8, "partly_crystallised": false, "strongest_bragg_peak_of_the_cations": 0.349, "barriers_ev": {"electrons": 0.93, "holes": 0.043}, "r2scan_gap_at_one_k_point_ev": 1.049, "largest_force_left_ev_angstrom": 0.614, "structure_from_learned_potential": {"lattice_angstrom": [[9.567, 5.524, 0.0], [-9.567, 5.524, 0.0], [0.0, 0.0, 45.873]], "sites_fractional": [["Ga", 0.0062, 0.5023, 0.6039], ["Ga", 0.1802, 0.8371, 0.6101], ["Ga", 0.0069, 0.0056, 0.6125], ["Ga", 0.179, 0.3343, 0.6096], ["Ga", 0.3437, 0.6682, 0.6129], ["Ga", 0.3385, 0.1634, 0.6102], ["Ga", 0.508, 0.5009, 0.6123], ["Ga", 0.6762, 0.8409, 0.6119], ["Ga", 0.51, 0.0025, 0.6135], ["Ga", 0.6728, 0.3331, 0.613], ["Ga", 0.8386, 0.6697, 0.6111], ["Ga", 0.8401, 0.1712, 0.6164], ["N", 0.1754, 0.667, 0.5972], ["N", 0.3444, 0.0012, 0.5967], ["N", 0.1715, 0.1651, 0.5965], ["N", 0.3428, 0.5031, 0.5972], ["N", 0.508, 0.8362, 0.5977], ["N", 0.508, 0.3345, 0.598], ["N", 0.673, 0.6711, 0.598], ["N", 0.841, 0.0076, 0.5987], ["N", 0.6766, 0.1705, 0.5988], ["N", 0.8376, 0.5013, 0.5977], ["N", 0.0085, 0.8365, 0.5989], ["N", 0.0067, 0.3339, 0.5987], ["Ga", 0.1698, 0.6684, 0.554], ["Ga", 0.3358, 0.0008, 0.5547], ["Ga", 0.1669, 0.1656, 0.5545], ["Ga", 0.3352, 0.5012, 0.555], ["Ga", 0.5014, 0.8344, 0.5554], ["Ga", 0.5011, 0.3337, 0.5553], ["Ga", 0.6666, 0.6675, 0.5552], ["Ga", 0.8341, 0.0013, 0.5558], ["Ga", 0.6679, 0.1667, 0.5561], ["Ga", 0.8315, 0.4996, 0.5542], ["Ga", 0.0012, 0.8344, 0.5555], ["Ga", 0.9997, 0.3304, 0.5547], ["N", 0.0, 0.5, 0.5411], ["N", 0.1667, 0.8333, 0.5411], ["N", 0.0, 0.0, 0.5411], ["N", 0.1667, 0.3333, 0.5411], ["N", 0.3333, 0.6667, 0.5411], ["N", 0.3333, 0.1667, 0.5411], ["N", 0.5, 0.5, 0.5411], ["N", 0.6667, 0.8333, 0.5411], ["N", 0.5, 0.0, 0.5411], ["N", 0.6667, 0.3333, 0.5411], ["N", 0.8333, 0.6667, 0.5411], ["N", 0.8333, 0.1667, 0.5411], ["Ga", 0.0, 0.5, 0.4984], ["Ga", 0.1667, 0.8333, 0.4984], ["Ga", 0.0, 0.0, 0.4984], ["Ga", 0.1667, 0.3333, 0.4984], ["Ga", 0.3333, 0.6667, 0.4984], ["Ga", 0.3333, 0.1667, 0.4984], ["Ga", 0.5, 0.5, 0.4984], ["Ga", 0.6667, 0.8333, 0.4984], ["Ga", 0.5, 0.0, 0.4984], ["Ga", 0.6667, 0.3333, 0.4984], ["Ga", 0.8333, 0.6667, 0.4984], ["Ga", 0.8333, 0.1667, 0.4984], ["N", 0.1667, 0.6667, 0.4845], ["N", 0.3333, 1.0, 0.4845], ["N", 0.1667, 0.1667, 0.4845], ["N", 0.3333, 0.5, 0.4845], ["N", 0.5, 0.8333, 0.4845], ["N", 0.5, 0.3333, 0.4845], ["N", 0.6667, 0.6667, 0.4845], ["N", 0.8333, 1.0, 0.4845], ["N", 0.6667, 0.1667, 0.4845], ["N", 0.8333, 0.5, 0.4845], ["N", 0.0, 0.8333, 0.4845], ["N", 1.0, 0.3333, 0.4845], ["Ga", 0.1667, 0.6667, 0.4418], ["Ga", 0.3333, 1.0, 0.4418], ["Ga", 0.1667, 0.1667, 0.4418], ["Ga", 0.3333, 0.5, 0.4418], ["Ga", 0.5, 0.8333, 0.4418], ["Ga", 0.5, 0.3333, 0.4418], ["Ga", 0.6667, 0.6667, 0.4418], ["Ga", 0.8333, 1.0, 0.4418], ["Ga", 0.6667, 0.1667, 0.4418], ["Ga", 0.8333, 0.5, 0.4418], ["Ga", 0.0, 0.8333, 0.4418], ["Ga", 1.0, 0.3333, 0.4418], ["N", 0.0, 0.5, 0.4278], ["N", 0.1667, 0.8333, 0.4278], ["N", 0.0, 0.0, 0.4278], ["N", 0.1667, 0.3333, 0.4278], ["N", 0.3333, 0.6667, 0.4278], ["N", 0.3333, 0.1667, 0.4278], ["N", 0.5, 0.5, 0.4278], ["N", 0.6667, 0.8333, 0.4278], ["N", 0.5, 0.0, 0.4278], ["N", 0.6667, 0.3333, 0.4278], ["N", 0.8333, 0.6667, 0.4278], ["N", 0.8333, 0.1667, 0.4278], ["Ga", 0.0, 0.5, 0.3852], ["Ga", 0.1667, 0.8333, 0.3852], ["Ga", 0.0, 0.0, 0.3852], ["Ga", 0.1667, 0.3333, 0.3852], ["Ga", 0.3333, 0.6667, 0.3852], ["Ga", 0.3333, 0.1667, 0.3852], ["Ga", 0.5, 0.5, 0.3852], ["Ga", 0.6667, 0.8333, 0.3852], ["Ga", 0.5, 0.0, 0.3852], ["Ga", 0.6667, 0.3333, 0.3852], ["Ga", 0.8333, 0.6667, 0.3852], ["Ga", 0.8333, 0.1667, 0.3852], ["N", 0.1667, 0.6667, 0.3712], ["N", 0.3333, 1.0, 0.3712], ["N", 0.1667, 0.1667, 0.3712], ["N", 0.3333, 0.5, 0.3712], ["N", 0.5, 0.8333, 0.3712], ["N", 0.5, 0.3333, 0.3712], ["N", 0.6667, 0.6667, 0.3712], ["N", 0.8333, 1.0, 0.3712], ["N", 0.6667, 0.1667, 0.3712], ["N", 0.8333, 0.5, 0.3712], ["N", 0.0, 0.8333, 0.3712], ["N", 1.0, 0.3333, 0.3712], ["H", 0.3333, 1.0, 0.349], ["H", 0.1667, 0.1667, 0.349], ["H", 0.3333, 0.5, 0.349], ["H", 0.5, 0.8333, 0.349], ["H", 0.6667, 0.6667, 0.349], ["H", 0.6667, 0.1667, 0.349], ["H", 0.8333, 0.5, 0.349], ["H", 0.0, 0.8333, 0.349], ["H", 1.0, 0.3333, 0.349], ["Ga", 0.9951, 0.5088, 0.9986], ["Ga", 0.1637, 0.8343, 0.9992], ["Ga", 0.9979, 0.0007, 0.9987], ["Ga", 0.167, 0.3373, 0.0073], ["Ga", 0.3223, 0.66, 0.994], ["Ga", 0.3326, 0.1686, 0.002], ["Ga", 0.5014, 0.5033, 0.0012], ["Ga", 0.6606, 0.8323, 0.9994], ["Ga", 0.4993, 0.0022, 0.0004], ["Ga", 0.6616, 0.3375, 0.0012], ["Ga", 0.8294, 0.6714, 0.9997], ["Ga", 0.8309, 0.1686, 0.0009], ["N", 0.1639, 0.6687, 0.0131], ["N", 0.3308, 0.0005, 0.0137], ["N", 0.1629, 0.1671, 0.0143], ["N", 0.334, 0.5033, 0.0139], ["N", 0.4921, 0.8297, 0.0123], ["N", 0.4956, 0.335, 0.0154], ["N", 0.6635, 0.6701, 0.0149], ["N", 0.8311, 0.001, 0.0131], ["N", 0.6663, 0.1708, 0.0144], ["N", 0.8284, 0.5029, 0.0142], ["N", 0.9997, 0.8378, 0.0138], ["N", 0.9987, 0.3391, 0.0127], ["Ga", 0.1673, 0.6673, 0.0556], ["Ga", 0.3328, 0.999, 0.0566], ["Ga", 0.1658, 0.1648, 0.0575], ["Ga", 0.3357, 0.5033, 0.057], ["Ga", 0.4984, 0.8318, 0.0554], ["Ga", 0.5, 0.3339, 0.0574], ["Ga", 0.6671, 0.6676, 0.0569], ["Ga", 0.8329, 0.9992, 0.0562], ["Ga", 0.6661, 0.167, 0.0568], ["Ga", 0.833, 0.5008, 0.0565], ["Ga", 0.0003, 0.8336, 0.0563], ["Ga", 0.9982, 0.3346, 0.0571], ["N", 0.0, 0.5, 0.0706], ["N", 0.1667, 0.8333, 0.0706], ["N", 0.0, 0.0, 0.0706], ["N", 0.1667, 0.3333, 0.0706], ["N", 0.3333, 0.6667, 0.0706], ["N", 0.3333, 0.1667, 0.0706], ["N", 0.5, 0.5, 0.0706], ["N", 0.6667, 0.8333, 0.0706], ["N", 0.5, 0.0, 0.0706], ["N", 0.6667, 0.3333, 0.0706], ["N", 0.8333, 0.6667, 0.0706], ["N", 0.8333, 0.1667, 0.0706], ["Ga", 0.0, 0.5, 0.1132], ["Ga", 0.1667, 0.8333, 0.1132], ["Ga", 0.0, 0.0, 0.1132], ["Ga", 0.1667, 0.3333, 0.1132], ["Ga", 0.3333, 0.6667, 0.1132], ["Ga", 0.3333, 0.1667, 0.1132], ["Ga", 0.5, 0.5, 0.1132], ["Ga", 0.6667, 0.8333, 0.1132], ["Ga", 0.5, 0.0, 0.1132], ["Ga", 0.6667, 0.3333, 0.1132], ["Ga", 0.8333, 0.6667, 0.1132], ["Ga", 0.8333, 0.1667, 0.1132], ["N", 0.1667, 0.6667, 0.1272], ["N", 0.3333, 1.0, 0.1272], ["N", 0.1667, 0.1667, 0.1272], ["N", 0.3333, 0.5, 0.1272], ["N", 0.5, 0.8333, 0.1272], ["N", 0.5, 0.3333, 0.1272], ["N", 0.6667, 0.6667, 0.1272], ["N", 0.8333, 1.0, 0.1272], ["N", 0.6667, 0.1667, 0.1272], ["N", 0.8333, 0.5, 0.1272], ["N", 0.0, 0.8333, 0.1272], ["N", 1.0, 0.3333, 0.1272], ["Ga", 0.1667, 0.6667, 0.1699], ["Ga", 0.3333, 1.0, 0.1699], ["Ga", 0.1667, 0.1667, 0.1699], ["Ga", 0.3333, 0.5, 0.1699], ["Ga", 0.5, 0.8333, 0.1699], ["Ga", 0.5, 0.3333, 0.1699], ["Ga", 0.6667, 0.6667, 0.1699], ["Ga", 0.8333, 1.0, 0.1699], ["Ga", 0.6667, 0.1667, 0.1699], ["Ga", 0.8333, 0.5, 0.1699], ["Ga", 0.0, 0.8333, 0.1699], ["Ga", 1.0, 0.3333, 0.1699], ["N", 0.0, 0.5, 0.1838], ["N", 0.1667, 0.8333, 0.1838], ["N", 0.0, 0.0, 0.1838], ["N", 0.1667, 0.3333, 0.1838], ["N", 0.3333, 0.6667, 0.1838], ["N", 0.3333, 0.1667, 0.1838], ["N", 0.5, 0.5, 0.1838], ["N", 0.6667, 0.8333, 0.1838], ["N", 0.5, 0.0, 0.1838], ["N", 0.6667, 0.3333, 0.1838], ["N", 0.8333, 0.6667, 0.1838], ["N", 0.8333, 0.1667, 0.1838], ["Ga", 0.0, 0.5, 0.2265], ["Ga", 0.1667, 0.8333, 0.2265], ["Ga", 0.0, 0.0, 0.2265], ["Ga", 0.1667, 0.3333, 0.2265], ["Ga", 0.3333, 0.6667, 0.2265], ["Ga", 0.3333, 0.1667, 0.2265], ["Ga", 0.5, 0.5, 0.2265], ["Ga", 0.6667, 0.8333, 0.2265], ["Ga", 0.5, 0.0, 0.2265], ["Ga", 0.6667, 0.3333, 0.2265], ["Ga", 0.8333, 0.6667, 0.2265], ["Ga", 0.8333, 0.1667, 0.2265], ["N", 0.1667, 0.6667, 0.2404], ["N", 0.3333, 1.0, 0.2404], ["N", 0.1667, 0.1667, 0.2404], ["N", 0.3333, 0.5, 0.2404], ["N", 0.5, 0.8333, 0.2404], ["N", 0.5, 0.3333, 0.2404], ["N", 0.6667, 0.6667, 0.2404], ["N", 0.8333, 1.0, 0.2404], ["N", 0.6667, 0.1667, 0.2404], ["N", 0.8333, 0.5, 0.2404], ["N", 0.0, 0.8333, 0.2404], ["N", 1.0, 0.3333, 0.2404], ["H", 0.3333, 1.0, 0.2627], ["H", 0.1667, 0.1667, 0.2627], ["H", 0.3333, 0.5, 0.2627], ["H", 0.5, 0.8333, 0.2627], ["H", 0.6667, 0.6667, 0.2627], ["H", 0.6667, 0.1667, 0.2627], ["H", 0.8333, 0.5, 0.2627], ["H", 0.0, 0.8333, 0.2627], ["H", 1.0, 0.3333, 0.2627], ["Zr", 0.3108, 0.9891, 0.7317], ["O", 0.0639, 0.5116, 0.6896], ["O", 0.5709, 0.0329, 0.859], ["N", 0.3669, 0.6839, 0.6536], ["Zr", 0.8621, 0.1708, 0.7489], ["Zr", 0.9965, 0.374, 0.8188], ["O", 0.9363, 0.3475, 0.7768], ["O", 0.516, 0.0199, 0.9604], ["Zr", 0.7141, 0.4695, 0.8157], ["N", 0.5199, 0.4979, 0.6542], ["N", 0.7572, 0.8475, 0.9021], ["O", 0.5813, 0.2676, 0.8048], ["O", 0.1982, 0.3277, 0.6493], ["N", 0.9957, 0.1939, 0.712], ["La", 0.4264, 0.1339, 0.8709], ["O", 0.0424, 0.7767, 0.849], ["O", 0.638, 0.1096, 0.7642], ["O", 0.4892, 0.6583, 0.8464], ["N", 0.8568, 0.1877, 0.6588], ["Zr", 0.6753, 0.6665, 0.932], ["O", 0.0101, 0.026, 0.9578], ["O", 0.5683, 0.2645, 0.9083], ["O", 0.3253, 0.153, 0.6497], ["O", 0.8869, 0.4773, 0.8395], ["O", 0.7709, 0.5224, 0.7734], ["O", 0.6981, 0.9052, 0.8357], ["N", 0.7786, 0.9772, 0.7709], ["La", 0.0294, 0.8291, 0.678], ["N", 0.5244, 0.0089, 0.6546], ["La", 0.7998, 0.74, 0.7463], ["Zr", 0.8351, 0.0027, 0.9353], ["O", 0.4994, 0.4957, 0.9059], ["O", 0.9926, 0.9992, 0.6531], ["N", 0.7908, 0.6065, 0.9031], ["Zr", 0.8052, 0.4473, 0.8839], ["O", 0.7905, 0.3009, 0.7213], ["O", 0.0559, 0.1731, 0.7697], ["Zr", 0.186, 0.0146, 0.9317], ["O", 0.0332, 0.8665, 0.9072], ["N", 0.316, 0.8951, 0.8204], ["O", 0.2619, 0.1967, 0.9056], ["O", 0.9742, 0.5205, 0.9589], ["O", 0.8929, 0.8331, 0.7988], ["Zr", 0.0764, 0.3486, 0.6798], ["Zr", 0.587, 0.9035, 0.7479], ["La", 0.6163, 0.3133, 0.7467], ["O", 0.3277, 0.7598, 0.8774], ["N", 0.2718, 0.3981, 0.7044], ["La", 0.0079, 0.5443, 0.7339], ["O", 0.8361, 0.654, 0.6513], ["O", 0.6951, 0.8479, 0.6543], ["O", 0.6695, 0.0284, 0.9122], ["N", 0.825, 0.6873, 0.9595], ["O", 0.3942, 0.8895, 0.7593], ["O", 0.5454, 0.5073, 0.8099], ["Zr", 0.7819, 0.0496, 0.871], ["O", 0.2274, 0.1001, 0.7101], ["Zr", 0.9702, 0.6764, 0.9337], ["Zr", 0.5313, 0.6824, 0.6729], ["Zr", 0.8579, 0.0165, 0.682], ["N", 0.1683, 0.576, 0.8224], ["Zr", 0.2676, 0.7087, 0.7881], ["O", 0.3636, 0.3806, 0.7561], ["O", 0.8281, 0.312, 0.9084], ["O", 0.5983, 0.6051, 0.7089], ["O", 0.5765, 0.6999, 0.7623], ["O", 0.3328, 0.9921, 0.9104], ["O", 0.6216, 0.3883, 0.8577], ["O", 0.711, 0.0206, 0.7126], ["N", 0.3582, 0.1159, 0.7685], ["Zr", 0.1313, 0.2259, 0.8713], ["Zr", 0.4651, 0.8396, 0.8441], ["O", 0.7351, 0.6595, 0.8435], ["Zr", 0.3635, 0.3094, 0.6742], ["La", 0.3148, 0.2894, 0.802], ["Zr", 0.1035, 0.8608, 0.8095], ["O", 0.8556, 0.2045, 0.8419], ["O", 0.1457, 0.403, 0.8791], ["Zr", 0.664, 0.1666, 0.6801], ["O", 0.6252, 0.3195, 0.9613], ["N", 0.9568, 0.0161, 0.8555], ["Zr", 0.4649, 0.3312, 0.9354], ["O", 0.8309, 0.1721, 0.9598], ["O", 0.9589, 0.1486, 0.9035], ["Zr", 0.6724, 0.1876, 0.9369], ["O", 0.1531, 0.843, 0.9581], ["O", 0.4789, 0.0493, 0.709], ["N", 0.024, 0.5776, 0.8978], ["O", 0.8966, 0.8912, 0.7089], ["Zr", 0.5219, 0.5062, 0.8627], ["O", 0.6942, 0.3421, 0.6545], ["O", 0.6685, 0.8346, 0.9585], ["Zr", 0.4032, 0.5551, 0.7345], ["Zr", 0.9425, 0.0402, 0.8088], ["Zr", 0.695, 0.5063, 0.6795], ["Zr", 0.6316, 0.7302, 0.8101], ["Zr", 0.8821, 0.8111, 0.8744], ["O", 0.2054, 0.831, 0.6498], ["Zr", 0.177, 0.2222, 0.733], ["O", 0.1427, 0.0527, 0.8113], ["O", 0.1071, 0.7478, 0.7743], ["O", 0.322, 0.1763, 0.9615], ["Zr", 0.1318, 0.6583, 0.8608], ["O", 0.4654, 0.7563, 0.7101], ["O", 0.5173, 0.501, 0.9608], ["La", 0.0721, 0.4206, 0.9264], ["O", 0.852, 0.606, 0.7107], ["O", 0.3466, 0.3135, 0.8537], ["N", 0.2883, 0.6242, 0.9541], ["O", 0.1031, 0.2653, 0.8244], ["La", 0.4071, 0.8268, 0.9287], ["O", 0.1952, 0.8078, 0.7093], ["O", 0.2508, 0.5813, 0.7544], ["Zr", 0.3598, 0.8414, 0.6761], ["O", 0.5335, 0.3294, 0.6997], ["O", 0.4813, 0.7952, 0.8002], ["Zr", 0.4697, 0.056, 0.7921]]}, "structure_after_r2scan": {"lattice_angstrom": [[9.567, 5.524, 0.0], [-9.567, 5.524, 0.0], [0.0, 0.0, 45.873]], "sites_fractional": [["Ga", 0.0039, 0.502, 0.6046], ["Ga", 0.1741, 0.836, 0.6108], ["Ga", 0.0025, 0.0052, 0.613], ["Ga", 0.177, 0.3356, 0.6094], ["Ga", 0.3414, 0.668, 0.6136], ["Ga", 0.3347, 0.1635, 0.6116], ["Ga", 0.5066, 0.5017, 0.612], ["Ga", 0.672, 0.8404, 0.6111], ["Ga", 0.5039, 0.0009, 0.6134], ["Ga", 0.6699, 0.3316, 0.613], ["Ga", 0.8357, 0.6689, 0.6116], ["Ga", 0.8395, 0.1728, 0.6154], ["N", 0.173, 0.6678, 0.5975], ["N", 0.3385, 0.0009, 0.5972], ["N", 0.1688, 0.1649, 0.597], ["N", 0.3417, 0.5042, 0.5971], ["N", 0.504, 0.836, 0.5975], ["N", 0.5047, 0.3331, 0.5981], ["N", 0.6716, 0.6714, 0.5977], ["N", 0.838, 0.0065, 0.598], ["N", 0.6725, 0.1685, 0.5987], ["N", 0.835, 0.5006, 0.5977], ["N", 0.0043, 0.8363, 0.5989], ["N", 0.0067, 0.3358, 0.5976], ["Ga", 0.1697, 0.6685, 0.5545], ["Ga", 0.3353, 0.0009, 0.5552], ["Ga", 0.1666, 0.1653, 0.555], ["Ga", 0.3352, 0.5015, 0.5551], ["Ga", 0.5007, 0.8343, 0.5555], ["Ga", 0.5004, 0.3331, 0.5556], ["Ga", 0.6667, 0.6675, 0.5553], ["Ga", 0.834, 0.0011, 0.5557], ["Ga", 0.6675, 0.1664, 0.5562], ["Ga", 0.8313, 0.4997, 0.5545], ["Ga", 0.0006, 0.8345, 0.5558], ["Ga", 0.9999, 0.331, 0.5546], ["N", 0.0, 0.5, 0.5411], ["N", 0.1667, 0.8333, 0.5411], ["N", 0.0, 0.0, 0.5411], ["N", 0.1667, 0.3333, 0.5411], ["N", 0.3333, 0.6667, 0.5411], ["N", 0.3333, 0.1667, 0.5411], ["N", 0.5, 0.5, 0.5411], ["N", 0.6667, 0.8333, 0.5411], ["N", 0.5, 0.0, 0.5411], ["N", 0.6667, 0.3333, 0.5411], ["N", 0.8333, 0.6667, 0.5411], ["N", 0.8333, 0.1667, 0.5411], ["Ga", 0.0, 0.5, 0.4984], ["Ga", 0.1667, 0.8333, 0.4984], ["Ga", 0.0, 0.0, 0.4984], ["Ga", 0.1667, 0.3333, 0.4984], ["Ga", 0.3333, 0.6667, 0.4984], ["Ga", 0.3333, 0.1667, 0.4984], ["Ga", 0.5, 0.5, 0.4984], ["Ga", 0.6667, 0.8333, 0.4984], ["Ga", 0.5, 0.0, 0.4984], ["Ga", 0.6667, 0.3333, 0.4984], ["Ga", 0.8333, 0.6667, 0.4984], ["Ga", 0.8333, 0.1667, 0.4984], ["N", 0.1667, 0.6667, 0.4845], ["N", 0.3333, 1.0, 0.4845], ["N", 0.1667, 0.1667, 0.4845], ["N", 0.3333, 0.5, 0.4845], ["N", 0.5, 0.8333, 0.4845], ["N", 0.5, 0.3333, 0.4845], ["N", 0.6667, 0.6667, 0.4845], ["N", 0.8333, 1.0, 0.4845], ["N", 0.6667, 0.1667, 0.4845], ["N", 0.8333, 0.5, 0.4845], ["N", 0.0, 0.8333, 0.4845], ["N", 1.0, 0.3333, 0.4845], ["Ga", 0.1667, 0.6667, 0.4418], ["Ga", 0.3333, 1.0, 0.4418], ["Ga", 0.1667, 0.1667, 0.4418], ["Ga", 0.3333, 0.5, 0.4418], ["Ga", 0.5, 0.8333, 0.4418], ["Ga", 0.5, 0.3333, 0.4418], ["Ga", 0.6667, 0.6667, 0.4418], ["Ga", 0.8333, 1.0, 0.4418], ["Ga", 0.6667, 0.1667, 0.4418], ["Ga", 0.8333, 0.5, 0.4418], ["Ga", 0.0, 0.8333, 0.4418], ["Ga", 1.0, 0.3333, 0.4418], ["N", 0.0, 0.5, 0.4278], ["N", 0.1667, 0.8333, 0.4278], ["N", 0.0, 0.0, 0.4278], ["N", 0.1667, 0.3333, 0.4278], ["N", 0.3333, 0.6667, 0.4278], ["N", 0.3333, 0.1667, 0.4278], ["N", 0.5, 0.5, 0.4278], ["N", 0.6667, 0.8333, 0.4278], ["N", 0.5, 0.0, 0.4278], ["N", 0.6667, 0.3333, 0.4278], ["N", 0.8333, 0.6667, 0.4278], ["N", 0.8333, 0.1667, 0.4278], ["Ga", 0.0, 0.5, 0.3852], ["Ga", 0.1667, 0.8333, 0.3852], ["Ga", 0.0, 0.0, 0.3852], ["Ga", 0.1667, 0.3333, 0.3852], ["Ga", 0.3333, 0.6667, 0.3852], ["Ga", 0.3333, 0.1667, 0.3852], ["Ga", 0.5, 0.5, 0.3852], ["Ga", 0.6667, 0.8333, 0.3852], ["Ga", 0.5, 0.0, 0.3852], ["Ga", 0.6667, 0.3333, 0.3852], ["Ga", 0.8333, 0.6667, 0.3852], ["Ga", 0.8333, 0.1667, 0.3852], ["N", 0.1667, 0.6667, 0.3712], ["N", 0.3333, 1.0, 0.3712], ["N", 0.1667, 0.1667, 0.3712], ["N", 0.3333, 0.5, 0.3712], ["N", 0.5, 0.8333, 0.3712], ["N", 0.5, 0.3333, 0.3712], ["N", 0.6667, 0.6667, 0.3712], ["N", 0.8333, 1.0, 0.3712], ["N", 0.6667, 0.1667, 0.3712], ["N", 0.8333, 0.5, 0.3712], ["N", 0.0, 0.8333, 0.3712], ["N", 1.0, 0.3333, 0.3712], ["H", 0.3333, 1.0, 0.349], ["H", 0.1667, 0.1667, 0.349], ["H", 0.3333, 0.5, 0.349], ["H", 0.5, 0.8333, 0.349], ["H", 0.6667, 0.6667, 0.349], ["H", 0.6667, 0.1667, 0.349], ["H", 0.8333, 0.5, 0.349], ["H", 0.0, 0.8333, 0.349], ["H", 1.0, 0.3333, 0.349], ["Ga", 0.9934, 0.5035, 0.9979], ["Ga", 0.1601, 0.8291, 0.9988], ["Ga", 0.9946, 0.9967, 0.9985], ["Ga", 0.1651, 0.3354, 0.0057], ["Ga", 0.3178, 0.6525, 0.9935], ["Ga", 0.3286, 0.1642, 0.0015], ["Ga", 0.4994, 0.4991, 0.002], ["Ga", 0.6572, 0.8273, 0.9993], ["Ga", 0.4954, 0.9969, 0.0005], ["Ga", 0.6601, 0.3328, 0.0014], ["Ga", 0.8271, 0.6675, 0.9992], ["Ga", 0.8278, 0.1632, 0.0005], ["N", 0.1611, 0.6643, 0.013], ["N", 0.3272, 0.9967, 0.0136], ["N", 0.1601, 0.1646, 0.0139], ["N", 0.3322, 0.4998, 0.0142], ["N", 0.4893, 0.8253, 0.0124], ["N", 0.493, 0.3294, 0.0155], ["N", 0.6623, 0.6667, 0.0151], ["N", 0.8283, 0.9965, 0.0133], ["N", 0.6636, 0.1658, 0.0144], ["N", 0.8272, 0.4994, 0.014], ["N", 0.9973, 0.8342, 0.0137], ["N", 0.9957, 0.3344, 0.0126], ["Ga", 0.1667, 0.6667, 0.0554], ["Ga", 0.3323, 0.9985, 0.0563], ["Ga", 0.1655, 0.165, 0.057], ["Ga", 0.3349, 0.5026, 0.0569], ["Ga", 0.4979, 0.8312, 0.0552], ["Ga", 0.4995, 0.3331, 0.0573], ["Ga", 0.6671, 0.6675, 0.0568], ["Ga", 0.8325, 0.9988, 0.056], ["Ga", 0.6659, 0.1665, 0.0567], ["Ga", 0.8329, 0.5006, 0.0562], ["Ga", 0.9999, 0.8332, 0.056], ["Ga", 0.9982, 0.3343, 0.0567], ["N", 0.0, 0.5, 0.0706], ["N", 0.1667, 0.8333, 0.0706], ["N", 0.0, 0.0, 0.0706], ["N", 0.1667, 0.3333, 0.0706], ["N", 0.3333, 0.6667, 0.0706], ["N", 0.3333, 0.1667, 0.0706], ["N", 0.5, 0.5, 0.0706], ["N", 0.6667, 0.8333, 0.0706], ["N", 0.5, 0.0, 0.0706], ["N", 0.6667, 0.3333, 0.0706], ["N", 0.8333, 0.6667, 0.0706], ["N", 0.8333, 0.1667, 0.0706], ["Ga", 0.0, 0.5, 0.1132], ["Ga", 0.1667, 0.8333, 0.1132], ["Ga", 0.0, 0.0, 0.1132], ["Ga", 0.1667, 0.3333, 0.1132], ["Ga", 0.3333, 0.6667, 0.1132], ["Ga", 0.3333, 0.1667, 0.1132], ["Ga", 0.5, 0.5, 0.1132], ["Ga", 0.6667, 0.8333, 0.1132], ["Ga", 0.5, 0.0, 0.1132], ["Ga", 0.6667, 0.3333, 0.1132], ["Ga", 0.8333, 0.6667, 0.1132], ["Ga", 0.8333, 0.1667, 0.1132], ["N", 0.1667, 0.6667, 0.1272], ["N", 0.3333, 1.0, 0.1272], ["N", 0.1667, 0.1667, 0.1272], ["N", 0.3333, 0.5, 0.1272], ["N", 0.5, 0.8333, 0.1272], ["N", 0.5, 0.3333, 0.1272], ["N", 0.6667, 0.6667, 0.1272], ["N", 0.8333, 1.0, 0.1272], ["N", 0.6667, 0.1667, 0.1272], ["N", 0.8333, 0.5, 0.1272], ["N", 0.0, 0.8333, 0.1272], ["N", 1.0, 0.3333, 0.1272], ["Ga", 0.1667, 0.6667, 0.1699], ["Ga", 0.3333, 1.0, 0.1699], ["Ga", 0.1667, 0.1667, 0.1699], ["Ga", 0.3333, 0.5, 0.1699], ["Ga", 0.5, 0.8333, 0.1699], ["Ga", 0.5, 0.3333, 0.1699], ["Ga", 0.6667, 0.6667, 0.1699], ["Ga", 0.8333, 1.0, 0.1699], ["Ga", 0.6667, 0.1667, 0.1699], ["Ga", 0.8333, 0.5, 0.1699], ["Ga", 0.0, 0.8333, 0.1699], ["Ga", 1.0, 0.3333, 0.1699], ["N", 0.0, 0.5, 0.1838], ["N", 0.1667, 0.8333, 0.1838], ["N", 0.0, 0.0, 0.1838], ["N", 0.1667, 0.3333, 0.1838], ["N", 0.3333, 0.6667, 0.1838], ["N", 0.3333, 0.1667, 0.1838], ["N", 0.5, 0.5, 0.1838], ["N", 0.6667, 0.8333, 0.1838], ["N", 0.5, 0.0, 0.1838], ["N", 0.6667, 0.3333, 0.1838], ["N", 0.8333, 0.6667, 0.1838], ["N", 0.8333, 0.1667, 0.1838], ["Ga", 0.0, 0.5, 0.2265], ["Ga", 0.1667, 0.8333, 0.2265], ["Ga", 0.0, 0.0, 0.2265], ["Ga", 0.1667, 0.3333, 0.2265], ["Ga", 0.3333, 0.6667, 0.2265], ["Ga", 0.3333, 0.1667, 0.2265], ["Ga", 0.5, 0.5, 0.2265], ["Ga", 0.6667, 0.8333, 0.2265], ["Ga", 0.5, 0.0, 0.2265], ["Ga", 0.6667, 0.3333, 0.2265], ["Ga", 0.8333, 0.6667, 0.2265], ["Ga", 0.8333, 0.1667, 0.2265], ["N", 0.1667, 0.6667, 0.2404], ["N", 0.3333, 1.0, 0.2404], ["N", 0.1667, 0.1667, 0.2404], ["N", 0.3333, 0.5, 0.2404], ["N", 0.5, 0.8333, 0.2404], ["N", 0.5, 0.3333, 0.2404], ["N", 0.6667, 0.6667, 0.2404], ["N", 0.8333, 1.0, 0.2404], ["N", 0.6667, 0.1667, 0.2404], ["N", 0.8333, 0.5, 0.2404], ["N", 0.0, 0.8333, 0.2404], ["N", 1.0, 0.3333, 0.2404], ["H", 0.3333, 1.0, 0.2627], ["H", 0.1667, 0.1667, 0.2627], ["H", 0.3333, 0.5, 0.2627], ["H", 0.5, 0.8333, 0.2627], ["H", 0.6667, 0.6667, 0.2627], ["H", 0.6667, 0.1667, 0.2627], ["H", 0.8333, 0.5, 0.2627], ["H", 0.0, 0.8333, 0.2627], ["H", 1.0, 0.3333, 0.2627], ["Zr", 0.26, 0.9358, 0.7392], ["O", 0.0636, 0.5051, 0.6887], ["O", 0.554, 0.0084, 0.8605], ["N", 0.362, 0.681, 0.6543], ["Zr", 0.8522, 0.1783, 0.7495], ["Zr", 0.9911, 0.3571, 0.8255], ["O", 0.9245, 0.3238, 0.7832], ["O", 0.5044, 0.0074, 0.9607], ["Zr", 0.7045, 0.4608, 0.818], ["N", 0.5203, 0.5036, 0.6536], ["N", 0.7437, 0.8327, 0.9012], ["O", 0.5623, 0.2619, 0.8029], ["O", 0.2017, 0.3359, 0.6488], ["N", 0.9769, 0.1823, 0.7122], ["La", 0.3956, 0.1105, 0.87], ["O", 0.028, 0.772, 0.8458], ["O", 0.6158, 0.1144, 0.7606], ["O", 0.4797, 0.6462, 0.852], ["N", 0.8679, 0.1972, 0.6561], ["Zr", 0.6628, 0.6536, 0.932], ["O", 0.0019, 0.0135, 0.9577], ["O", 0.5621, 0.2513, 0.9085], ["O", 0.3213, 0.1575, 0.6513], ["O", 0.8665, 0.4529, 0.842], ["O", 0.7564, 0.531, 0.7767], ["O", 0.6776, 0.8851, 0.8314], ["N", 0.7493, 0.9699, 0.7658], ["La", 0.0122, 0.8342, 0.6807], ["N", 0.496, 0.0029, 0.6543], ["La", 0.7954, 0.7567, 0.7489], ["Zr", 0.8261, 0.9897, 0.9346], ["O", 0.4793, 0.4752, 0.9088], ["O", 0.9814, 0.9981, 0.6533], ["N", 0.7684, 0.5878, 0.9029], ["Zr", 0.7828, 0.4245, 0.8853], ["O", 0.8003, 0.322, 0.7269], ["O", 0.0324, 0.1549, 0.7694], ["Zr", 0.172, 0.0007, 0.9311], ["O", 0.0209, 0.8478, 0.9066], ["N", 0.3124, 0.8798, 0.8218], ["O", 0.2328, 0.1634, 0.9028], ["O", 0.968, 0.5087, 0.9584], ["O", 0.9385, 0.8827, 0.7943], ["Zr", 0.0661, 0.3382, 0.6793], ["Zr", 0.5705, 0.9174, 0.7409], ["La", 0.6178, 0.33, 0.7487], ["O", 0.3022, 0.7388, 0.8785], ["N", 0.2568, 0.3737, 0.7053], ["La", 0.0052, 0.5461, 0.732], ["O", 0.8301, 0.6511, 0.6517], ["O", 0.6792, 0.8502, 0.6525], ["O", 0.6581, 0.0122, 0.913], ["N", 0.8171, 0.6782, 0.9591], ["O", 0.3919, 0.8774, 0.7631], ["O", 0.5201, 0.4825, 0.8139], ["Zr", 0.7572, 0.0178, 0.8708], ["O", 0.1588, 0.0288, 0.7192], ["Zr", 0.9595, 0.6617, 0.9337], ["Zr", 0.5271, 0.6846, 0.674], ["Zr", 0.8364, 0.0214, 0.6797], ["N", 0.147, 0.5674, 0.8233], ["Zr", 0.2464, 0.69, 0.7884], ["O", 0.3523, 0.3507, 0.7559], ["O", 0.8209, 0.2988, 0.91], ["O", 0.5667, 0.5681, 0.7084], ["O", 0.5641, 0.6658, 0.7647], ["O", 0.3218, 0.9786, 0.9111], ["O", 0.6028, 0.3679, 0.8583], ["O", 0.6886, 0.0429, 0.7073], ["N", 0.297, 0.0613, 0.7784], ["Zr", 0.1085, 0.1878, 0.8679], ["Zr", 0.4403, 0.8153, 0.8454], ["O", 0.7287, 0.6469, 0.8412], ["Zr", 0.3621, 0.3233, 0.6734], ["La", 0.3053, 0.2708, 0.8043], ["Zr", 0.1272, 0.8989, 0.8099], ["O", 0.8284, 0.1627, 0.8381], ["O", 0.0895, 0.3608, 0.8711], ["Zr", 0.6024, 0.153, 0.6823], ["O", 0.6216, 0.3083, 0.9619], ["N", 0.9279, 0.9868, 0.8532], ["Zr", 0.4662, 0.3208, 0.9371], ["O", 0.8224, 0.1577, 0.9598], ["O", 0.9411, 0.1251, 0.9018], ["Zr", 0.6617, 0.1704, 0.9367], ["O", 0.1424, 0.828, 0.958], ["O", 0.4311, 0.0048, 0.7111], ["N", 0.0052, 0.5628, 0.897], ["O", 0.8318, 0.8626, 0.7048], ["Zr", 0.5102, 0.4915, 0.8656], ["O", 0.6849, 0.339, 0.6538], ["O", 0.661, 0.8241, 0.9587], ["Zr", 0.3941, 0.5332, 0.7363], ["Zr", 0.8954, 0.0331, 0.8084], ["Zr", 0.6912, 0.503, 0.6795], ["Zr", 0.591, 0.6919, 0.811], ["Zr", 0.8711, 0.794, 0.8729], ["O", 0.1833, 0.8244, 0.6507], ["Zr", 0.1516, 0.1963, 0.734], ["O", 0.1985, 0.0674, 0.8359], ["O", 0.117, 0.7654, 0.7701], ["O", 0.3123, 0.1665, 0.9609], ["Zr", 0.1093, 0.6549, 0.8598], ["O", 0.4596, 0.7462, 0.711], ["O", 0.5154, 0.4898, 0.9623], ["La", 0.0625, 0.4091, 0.9221], ["O", 0.8364, 0.6015, 0.712], ["O", 0.3297, 0.3237, 0.8564], ["N", 0.2817, 0.6084, 0.9539], ["O", 0.0814, 0.2293, 0.8224], ["La", 0.394, 0.8131, 0.9285], ["O", 0.1685, 0.7785, 0.7092], ["O", 0.2395, 0.5663, 0.7545], ["Zr", 0.3333, 0.8288, 0.6766], ["O", 0.5317, 0.3022, 0.698], ["O", 0.4367, 0.7344, 0.8037], ["Zr", 0.4605, 0.0474, 0.7937]]}, "definitions": "The barrier for holes is the channel's valence edge less the insulator's, and that for electrons is the insulator's conduction edge less the channel's. By our own rule, the glass's valence edge passes over one filled level for every 20 anions, which in oxides usually puts it 0.2 to 0.7 eV under the highest, and with nitrogen can put it further. Its conduction edge passes over up to as many empty levels that are spread over fewer than ten atoms.", "run_times": ["r²SCAN and HSE06 on the channel's crystal (4 atoms): 11 s on 16 vCPUs (Intel Xeon).", "melt, quench and vibrations of the glass with PET-MAD, 6 runs (98 atoms): 1,584 to 4,867 s each on 4 vCPUs (AMD EPYC).", "r²SCAN relaxation of the glass in the DFT code, 6 runs (98 atoms): 214 to 566 s each on 16 vCPUs (Intel Xeon).", "levels of the glass in the DFT code, once with HSE06 and twice with dielectric-dependent PBE0, 6 runs (98 atoms): 334 to 629 s each on 16 vCPUs (Intel Xeon).", "melt and quench of the insulator on the channel with PET-MAD, 10 runs (285 atoms): 766 to 1,573 s each on 16 vCPUs (AMD EPYC, Intel Xeon).", "r²SCAN relaxation of the stack in the DFT code, 10 runs (375 atoms): 398 to 1,068 s each on 16 vCPUs (Intel Xeon)."]}